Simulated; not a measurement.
{"material": "amorphous Sr₀.₇Zr₀.₃O₁.₃ on monolayer WS₂", "family": "amorphous insulators on monolayer channels", "design": {"channel": "WS2", "host": "Sr", "guest": "Zr", "share": 0.3, "nitrogen": 0}, "what": "one periodic stack of amorphous Sr₀.₇Zr₀.₃O₁.₃ and monolayer WS₂, with two interfaces", "formula": "Sr33W12Zr14H8O65S24", "method": "A stack is periodic, with one perfect trigonal prismatic sheet of 12 formula units between the two faces of a film of the insulator. The film was melted and quenched alone by the learned potential PET-MAD, with every mass set to 25 u, and four hydrogens on each face, which extra anions balance (two H₂O in an oxide). Restraints kept it within 21 Å, the anions apart, and each hydrogen on an anion near its face. That potential, with D3's dispersion, laid the sheet on the film and set the stack's height. Then r²SCAN+rVV10 relaxed its atoms for up to about eight steps at Γ, and r²SCAN at one other k-point lined up the sheet and the film's middle by the potentials at their atoms. The insulator's edges are medians over 6 cells of the glass alone, which PET-MAD quenched and r²SCAN relaxed. They are from PBE0 with 1/ε∞ of exact exchange, in one snapshot of PET-MAD's zero-point and 300 K vibrations. The sheet is cut from the 2H crystal, as r²SCAN+rVV10 relaxes that. Its edges are the free sheet's in HSE06, each moved as spin–orbit coupling moves r²SCAN's. The code is our DFT code, but for the crystal, the spin–orbit shifts and the glass's ε∞, which are VASP's.", "check_against_measurements": {"summary": "This method failed its check, against 20 barriers for holes by photoemission on MoS₂ and WS₂ of one or more layers. A change of insulator was 1.31 eV off (root mean square), where 0.5 was allowed and predicting no change gives 1.28. The values were 1.0 eV off, and the worst, one each of TiO₂ and ZnO, 2.5 eV. Three changes of channel on silica were 0.95 eV off, against 0.57. Six conduction edges by internal photoemission were from 0.4 eV too low to 1.4 eV too high. These figures are from before hydrogen was tethered to the anions in the melt. The channel's gap, which the barrier for electrons subtracts, is unchecked, as are the density, the permittivity and the bonds.", "properties": {}}, "caveats": ["The barriers rest on the dipoles of the film's faces, which the potential and the assumed amount of hydrogen set, and the standard errors leave that out. The potential feels no long-range field, and nothing keeps a film unpolarised. So a stack's barriers are for the film's middle, between faces whose own can differ by 2 eV. An insulator that is grown on a sheet may meet it quite differently, and its screening of the sheet's gap isn't included.", "A stack has a gap if r²SCAN gives it over 0.3 eV at its one k-point. The others are averaged in, and the mean is unsound if they are the majority.", "By our own rule, a cell is partly crystallised if its cations' strongest Bragg peak is over half a perfect crystal's. Glassy ones have 0.15 to 0.4 of it, and some lie between.", "The hybrid's gaps of these glasses can miss those of real films by about 2 eV either way. Silica's is 9.9 eV against a measured 8.9 (Afanas'ev and Stesmans, 2000).", "The quick quench leaves defects in some films, such as molecules of water, or silicon with under four anions."], "this_stack": {"electron_barrier_ev": 3.872, "hole_barrier_ev": -0.876, "r2scan_gap_at_one_k_point_ev": 0.126}, "mean_of_all_stacks": {"electron_barrier_ev": 3.346, "hole_barrier_ev": -0.35, "percent_with_a_gap": 86.667}, "partly_crystallised": false, "strongest_bragg_peak_of_the_cations": 0.247, "closest_pair_across_without_hydrogen": {"atoms": "S–Sr", "angstrom": 3.03}, "hydrogens_on_no_anion": 0, "oxygens_with_two_or_more_hydrogens": 0, "quench_ps": 14.7, "structure_from_learned_potential": {"lattice_angstrom": [[10.97, 0.0, 0.0], [-5.485, 9.5, 0.0], [0.0, 0.0, 25.937]], "sites_fractional": [["W", 0.1472, 0.6745, 0.0424], ["S", 0.8137, 0.3402, 0.982], ["S", 0.8138, 0.3384, 0.1026], ["W", 0.3145, 0.0065, 0.0431], ["S", 0.9798, 0.6735, 0.9828], ["S", 0.9808, 0.6724, 0.1036], ["W", 0.148, 0.1727, 0.0435], ["S", 0.8142, 0.8375, 0.9836], ["S", 0.8147, 0.8401, 0.104], ["W", 0.3143, 0.5049, 0.043], ["S", 0.9818, 0.1707, 0.9832], ["S", 0.9792, 0.1734, 0.1024], ["W", 0.4806, 0.839, 0.043], ["S", 0.1481, 0.5065, 0.982], ["S", 0.1456, 0.507, 0.1005], ["W", 0.4803, 0.3391, 0.0429], ["S", 0.1468, 0.0055, 0.9836], ["S", 0.148, 0.0068, 0.1038], ["W", 0.6479, 0.6722, 0.044], ["S", 0.3134, 0.3386, 0.9827], ["S", 0.3136, 0.3389, 0.1037], ["W", 0.8137, 0.0049, 0.0428], ["S", 0.4817, 0.6708, 0.9841], ["S", 0.48, 0.6727, 0.1038], ["W", 0.6476, 0.1726, 0.042], ["S", 0.3143, 0.84, 0.9826], ["S", 0.3146, 0.8402, 0.1033], ["W", 0.8145, 0.5061, 0.043], ["S", 0.4804, 0.1726, 0.9823], ["S", 0.4823, 0.1731, 0.1029], ["W", 0.981, 0.8391, 0.0439], ["S", 0.648, 0.5066, 0.983], ["S", 0.6473, 0.5051, 0.1033], ["W", 0.9793, 0.3386, 0.0419], ["S", 0.6478, 0.0048, 0.982], ["S", 0.6475, 0.0063, 0.1019], ["O", 0.6164, 0.4171, 0.4336], ["Sr", 0.6086, 0.6933, 0.6449], ["Sr", 0.911, 0.4522, 0.8305], ["O", 0.1548, 0.4604, 0.6286], ["O", 0.5238, 0.1033, 0.6738], ["O", 0.3033, 0.2994, 0.3918], ["O", 0.7548, 0.4926, 0.2234], ["Zr", 0.897, 0.9391, 0.7195], ["Sr", 0.0426, 0.5251, 0.3224], ["O", 0.0018, 0.5013, 0.7432], ["O", 0.7753, 0.1497, 0.4618], ["O", 0.0834, 0.0473, 0.3408], ["O", 0.7721, 0.4518, 0.5734], ["Sr", 0.7113, 0.8615, 0.3572], ["Sr", 0.513, 0.1943, 0.8461], ["O", 0.3028, 0.1857, 0.6517], ["Sr", 0.1354, 0.944, 0.8059], ["O", 0.1046, 0.9592, 0.7117], ["Zr", 0.4198, 0.8608, 0.3852], ["Sr", 0.6424, 0.6277, 0.2419], ["O", 0.4429, 0.1623, 0.2888], ["O", 0.3163, 0.4827, 0.4897], ["O", 0.9463, 0.1246, 0.6725], ["Sr", 0.5937, 0.8907, 0.5154], ["O", 0.1368, 0.227, 0.5513], ["Zr", 0.3611, 0.6005, 0.3049], ["Sr", 0.605, 0.6339, 0.7676], ["O", 0.2971, 0.9418, 0.4081], ["O", 0.5302, 0.9847, 0.8411], ["Sr", 0.4899, 0.5574, 0.4218], ["Zr", 0.0104, 0.8727, 0.2969], ["Zr", 0.3143, 0.0383, 0.6901], ["O", 0.0316, 0.6296, 0.6107], ["O", 0.3214, 0.7966, 0.5198], ["Sr", 0.7739, 0.0204, 0.8363], ["O", 0.0153, 0.36, 0.4017], ["Sr", 0.8623, 0.0901, 0.2476], ["Sr", 0.3689, 0.9144, 0.2493], ["Sr", 0.6769, 0.2758, 0.269], ["O", 0.9659, 0.7062, 0.3448], ["O", 0.9349, 0.6045, 0.4598], ["Sr", 0.4549, 0.1909, 0.3787], ["Sr", 0.1554, 0.5783, 0.4612], ["Zr", 0.2432, 0.433, 0.5621], ["O", 0.39, 0.109, 0.7634], ["O", 0.24, 0.6454, 0.2573], ["O", 0.5346, 0.8095, 0.4284], ["O", 0.8505, 0.9877, 0.543], ["O", 0.6253, 0.7522, 0.8483], ["Sr", 0.4334, 0.7644, 0.8786], ["O", 0.151, 0.9205, 0.2465], ["Sr", 0.811, 0.7038, 0.8638], ["Zr", 0.8033, 0.5672, 0.4036], ["O", 0.1801, 0.3837, 0.313], ["Sr", 0.2855, 0.2388, 0.2731], ["O", 0.2517, 0.9252, 0.6164], ["O", 0.8469, 0.318, 0.6667], ["O", 0.9706, 0.976, 0.87], ["O", 0.8076, 0.2135, 0.5628], ["O", 0.87, 0.7823, 0.7704], ["Sr", 0.1364, 0.2636, 0.8358], ["Sr", 0.0503, 0.8999, 0.4277], ["O", 0.5938, 0.0731, 0.3743], ["Sr", 0.5138, 0.9416, 0.7493], ["O", 0.424, 0.4748, 0.596], ["Zr", 0.9387, 0.4199, 0.5999], ["O", 0.4453, 0.1558, 0.5273], ["Sr", 0.6927, 0.3023, 0.5018], ["O", 0.5478, 0.6186, 0.3297], ["O", 0.479, 0.8303, 0.3136], ["O", 0.118, 0.9338, 0.5183], ["Sr", 0.9851, 0.6986, 0.6964], ["Zr", 0.2156, 0.599, 0.7558], ["O", 0.9327, 0.3522, 0.2425], ["Zr", 0.7992, 0.2161, 0.3884], ["Sr", 0.7094, 0.0598, 0.6351], ["O", 0.2522, 0.7949, 0.723], ["O", 0.6892, 0.4404, 0.821], ["Sr", 0.3142, 0.3914, 0.6859], ["Sr", 0.9086, 0.6977, 0.5529], ["O", 0.8756, 0.1276, 0.3413], ["O", 0.2813, 0.1603, 0.8652], ["O", 0.5336, 0.8341, 0.6027], ["O", 0.7769, 0.73, 0.4162], ["O", 0.6298, 0.0599, 0.2217], ["O", 0.9349, 0.2663, 0.8741], ["Zr", 0.101, 0.24, 0.3754], ["Sr", 0.1729, 0.4354, 0.2072], ["Zr", 0.297, 0.9528, 0.542], ["Sr", 0.5313, 0.3263, 0.6118], ["O", 0.0405, 0.714, 0.8529], ["Sr", 0.293, 0.7268, 0.6309], ["Sr", 0.062, 0.032, 0.6097], ["O", 0.832, 0.8577, 0.2704], ["O", 0.7859, 0.3828, 0.3572], ["O", 0.0951, 0.1786, 0.2113], ["Sr", 0.6581, 0.3229, 0.7296], ["O", 0.0426, 0.1368, 0.4469], ["O", 0.0466, 0.4133, 0.5315], ["O", 0.8673, 0.8147, 0.6488], ["O", 0.1558, 0.3801, 0.7539], ["O", 0.2743, 0.6429, 0.3741], ["O", 0.577, 0.4733, 0.6935], ["O", 0.2313, 0.607, 0.8304], ["Zr", 0.9365, 0.1731, 0.5129], ["O", 0.7853, 0.211, 0.771], ["O", 0.6896, 0.8772, 0.7204], ["Zr", 0.951, 0.27, 0.7253], ["O", 0.397, 0.6348, 0.7208], ["O", 0.3951, 0.4986, 0.2413], ["Sr", 0.2848, 0.2313, 0.4824], ["O", 0.9682, 0.1024, 0.7734], ["H", 0.9067, 0.4066, 0.2204], ["H", 0.7782, 0.5065, 0.1874], ["H", 0.0993, 0.1111, 0.1888], ["H", 0.6344, 0.0705, 0.1848], ["H", 0.2473, 0.1303, 0.8997], ["H", 0.0025, 0.9887, 0.905], ["H", 0.1193, 0.6995, 0.8594], ["H", 0.9408, 0.2724, 0.911]]}, "structure_after_r2scan": {"lattice_angstrom": [[10.97, 0.0, 0.0], [-5.485, 9.5, 0.0], [0.0, 0.0, 25.937]], "sites_fractional": [["W", 0.0858, 0.6108, 0.0423], ["S", 0.7512, 0.2752, 0.982], ["S", 0.7521, 0.2759, 0.1034], ["W", 0.253, 0.9425, 0.0434], ["S", 0.9178, 0.6092, 0.9822], ["S", 0.9193, 0.6089, 0.1032], ["W", 0.0856, 0.1089, 0.0439], ["S", 0.7521, 0.7749, 0.9827], ["S", 0.752, 0.7746, 0.1044], ["W", 0.2524, 0.4418, 0.043], ["S", 0.9183, 0.1062, 0.9831], ["S", 0.9177, 0.1084, 0.104], ["W", 0.4183, 0.7752, 0.0429], ["S", 0.0858, 0.443, 0.9827], ["S", 0.083, 0.4422, 0.1017], ["W", 0.4193, 0.2761, 0.0429], ["S", 0.0864, 0.9425, 0.9835], ["S", 0.0861, 0.9424, 0.1043], ["W", 0.5861, 0.6082, 0.0433], ["S", 0.2512, 0.275, 0.9826], ["S", 0.2536, 0.2763, 0.1036], ["W", 0.752, 0.9408, 0.0435], ["S", 0.4195, 0.6074, 0.9828], ["S", 0.4188, 0.6091, 0.1036], ["W", 0.5856, 0.1089, 0.0431], ["S", 0.2524, 0.7769, 0.982], ["S", 0.2523, 0.7753, 0.1037], ["W", 0.7517, 0.4422, 0.0429], ["S", 0.4195, 0.1089, 0.9826], ["S", 0.4195, 0.1094, 0.1039], ["W", 0.9188, 0.7758, 0.0435], ["S", 0.5856, 0.4423, 0.9821], ["S", 0.5855, 0.4416, 0.1039], ["W", 0.9169, 0.2736, 0.0426], ["S", 0.587, 0.9428, 0.9828], ["S", 0.5844, 0.9407, 0.1034], ["O", 0.6383, 0.4421, 0.4339], ["Sr", 0.6277, 0.7136, 0.6438], ["Sr", 0.9322, 0.458, 0.8319], ["O", 0.1708, 0.4793, 0.6293], ["O", 0.5409, 0.1196, 0.6748], ["O", 0.3211, 0.3204, 0.3909], ["O", 0.7712, 0.5037, 0.2207], ["Zr", 0.9175, 0.9569, 0.7186], ["Sr", 0.0618, 0.5477, 0.3226], ["O", 0.0167, 0.5185, 0.7444], ["O", 0.7942, 0.1727, 0.4612], ["O", 0.0999, 0.0709, 0.3391], ["O", 0.7911, 0.4724, 0.5742], ["Sr", 0.7318, 0.887, 0.3585], ["Sr", 0.5323, 0.2049, 0.8435], ["O", 0.3217, 0.2087, 0.6526], ["Sr", 0.1592, 0.9408, 0.8041], ["O", 0.1225, 0.9768, 0.7126], ["Zr", 0.4406, 0.8862, 0.3848], ["Sr", 0.6641, 0.6392, 0.2496], ["O", 0.4613, 0.1863, 0.2888], ["O", 0.3341, 0.5029, 0.4899], ["O", 0.9646, 0.1418, 0.6723], ["Sr", 0.6126, 0.9155, 0.5151], ["O", 0.1541, 0.2479, 0.5507], ["Zr", 0.3819, 0.6285, 0.3047], ["Sr", 0.6201, 0.6557, 0.766], ["O", 0.3192, 0.9673, 0.4074], ["O", 0.5481, 0.9946, 0.8415], ["Sr", 0.5096, 0.5797, 0.4229], ["Zr", 0.0294, 0.8979, 0.2957], ["Zr", 0.3315, 0.0595, 0.6895], ["O", 0.051, 0.6499, 0.6106], ["O", 0.3404, 0.8196, 0.5209], ["Sr", 0.7907, 0.029, 0.8336], ["O", 0.0353, 0.3854, 0.4009], ["Sr", 0.8773, 0.1102, 0.2481], ["Sr", 0.3869, 0.941, 0.2511], ["Sr", 0.696, 0.294, 0.2709], ["O", 0.9825, 0.7287, 0.3415], ["O", 0.9592, 0.6322, 0.4583], ["Sr", 0.4768, 0.2172, 0.3794], ["Sr", 0.1773, 0.6024, 0.4611], ["Zr", 0.2587, 0.4534, 0.5619], ["O", 0.4046, 0.12, 0.7642], ["O", 0.2581, 0.67, 0.2559], ["O", 0.5524, 0.832, 0.4283], ["O", 0.8677, 0.0092, 0.5421], ["O", 0.639, 0.7596, 0.8513], ["Sr", 0.4482, 0.7758, 0.8787], ["O", 0.17, 0.9548, 0.2433], ["Sr", 0.8293, 0.7089, 0.8583], ["Zr", 0.8238, 0.5906, 0.4032], ["O", 0.2006, 0.4104, 0.3115], ["Sr", 0.3022, 0.2608, 0.2739], ["O", 0.2706, 0.9473, 0.6167], ["O", 0.8657, 0.3369, 0.6673], ["O", 0.9887, 0.9848, 0.867], ["O", 0.8261, 0.2348, 0.5627], ["O", 0.8869, 0.7949, 0.7694], ["Sr", 0.1548, 0.2586, 0.832], ["Sr", 0.0697, 0.9213, 0.4275], ["O", 0.6144, 0.0975, 0.3724], ["Sr", 0.5267, 0.9542, 0.7474], ["O", 0.4394, 0.4967, 0.5968], ["Zr", 0.9575, 0.4394, 0.6002], ["O", 0.4639, 0.1787, 0.5276], ["Sr", 0.7113, 0.3241, 0.5023], ["O", 0.5635, 0.6392, 0.3316], ["O", 0.5007, 0.8547, 0.3126], ["O", 0.139, 0.9593, 0.5178], ["Sr", 0.9989, 0.7136, 0.6951], ["Zr", 0.2296, 0.6165, 0.7556], ["O", 0.9485, 0.371, 0.2406], ["Zr", 0.8194, 0.2411, 0.3884], ["Sr", 0.7298, 0.082, 0.6349], ["O", 0.262, 0.8094, 0.7245], ["O", 0.7119, 0.4539, 0.8237], ["Sr", 0.3307, 0.4136, 0.6853], ["Sr", 0.9313, 0.7176, 0.5521], ["O", 0.8948, 0.1528, 0.3405], ["O", 0.2982, 0.1571, 0.8674], ["O", 0.5524, 0.8555, 0.6033], ["O", 0.7987, 0.7542, 0.4149], ["O", 0.6451, 0.0805, 0.2182], ["O", 0.9612, 0.2707, 0.875], ["Zr", 0.1193, 0.2638, 0.3751], ["Sr", 0.192, 0.4572, 0.2102], ["Zr", 0.3164, 0.9766, 0.5423], ["Sr", 0.5491, 0.3504, 0.6114], ["O", 0.0567, 0.7205, 0.8619], ["Sr", 0.3099, 0.7471, 0.6307], ["Sr", 0.0791, 0.0526, 0.6086], ["O", 0.8495, 0.8788, 0.2697], ["O", 0.8052, 0.408, 0.3568], ["O", 0.1088, 0.1967, 0.2086], ["Sr", 0.6825, 0.3437, 0.7289], ["O", 0.06, 0.1597, 0.4456], ["O", 0.0649, 0.4356, 0.5313], ["O", 0.8852, 0.8354, 0.6485], ["O", 0.1729, 0.398, 0.7552], ["O", 0.2936, 0.6701, 0.3723], ["O", 0.5964, 0.4954, 0.6941], ["O", 0.2439, 0.6335, 0.8305], ["Zr", 0.9549, 0.195, 0.5124], ["O", 0.8033, 0.2293, 0.7722], ["O", 0.7091, 0.8942, 0.7229], ["Zr", 0.9686, 0.2858, 0.7258], ["O", 0.4139, 0.658, 0.721], ["O", 0.4189, 0.5257, 0.2404], ["Sr", 0.3006, 0.2507, 0.482], ["O", 0.9827, 0.1195, 0.772], ["H", 0.9203, 0.4276, 0.2207], ["H", 0.8324, 0.5491, 0.1919], ["H", 0.114, 0.1139, 0.1994], ["H", 0.6545, 0.1124, 0.1831], ["H", 0.2532, 0.1172, 0.8998], ["H", 0.0234, 0.9956, 0.9017], ["H", 0.1362, 0.7045, 0.8582], ["H", 0.9693, 0.2753, 0.9119]]}, "definitions": "The barrier for holes is the channel's valence edge less the insulator's, and that for electrons is the insulator's conduction edge less the channel's. By our own rule, the glass's valence edge passes over one filled level for every 20 anions, which in oxides usually puts it 0.2 to 0.7 eV under the highest, and with nitrogen can put it further. Its conduction edge passes over up to as many empty levels that are spread over fewer than ten atoms.", "run_times": ["r²SCAN and HSE06 on the channel in our DFT code, 2 runs (3 to 12 atoms): 22 to 28 s each on 16 vCPUs (AMD EPYC, Intel Xeon).", "melt, quench and vibrations of the glass with PET-MAD, 6 runs (99 atoms): 1,698 to 3,676 s each on 4 vCPUs (AMD EPYC).", "r²SCAN relaxation of the glass in our DFT code, 6 runs (99 atoms): 137 to 946 s each on 16 vCPUs (AMD EPYC, Intel Xeon).", "levels of the glass in our DFT code, once with HSE06 and twice with dielectric-dependent PBE0, 6 runs (99 atoms): 280 to 644 s each on 16 vCPUs (AMD EPYC, Intel Xeon).", "melt and quench of the film with PET-MAD, 16 runs (120 atoms): 625 to 4,192 s each on 4 vCPUs (AMD EPYC, Intel Xeon).", "relaxation of the sheet on the film with PET-MAD and D3, 16 runs (156 atoms): 292 to 916 s each on 4 vCPUs (AMD EPYC).", "r²SCAN+rVV10 relaxation of the stack in our DFT code, 15 runs (156 atoms): 89 to 146 s each on 16 vCPUs (AMD EPYC, Intel Xeon).", "r²SCAN+rVV10 relaxation of the stack in our DFT code, with no result as it stopped with an error, 2 runs: 159 to 172 s each on 16 vCPUs (AMD EPYC)."]}